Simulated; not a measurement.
{"formula": "Rb2NaTcF6", "space_group": "I4/mmm", "property": "magnetic ground state among collinear orders", "method": {"name": "r²SCAN", "program": "dft", "known_error": "On insulators without a U in our tests, it told rightly whether a magnet has a net moment or is an antiferromagnet in 124 of 135, missed measured ordered moments by 0.4 μB on average, and gave an order to 9 of 22 that really have none. Its competing phases and elements may have used any of our builds. Put on one zero, their energies agreed within 0.13 meV per atom in nine of ten, but about one magnetic run in fifty ended in another state."}, "notes": ["The moments are spins alone, and a site's is that within a sphere whose radius is about 0.4 of its atom's shortest bond. That holds only a third to three quarters of a 4d or 5d ion's spin.", "A label such as F1 counts that element's sites, in the structure's order."], "caution": "Some of these results are doubtful; see the notes after them.", "structure": {"cell": {"a": 6.08, "c": 8.439}, "sites": [["Rb", "4d", 0, 0.5, 0.25], ["Na", "2a", 0, 0, 0], ["Tc", "2b", 0, 0, 0.5], ["F", "4e", 0, 0, 0.2656], ["F", "8h", 0.2614, 0.2614, 0]], "relaxed_in": "r²SCAN", "starting_structure": "a calculated one from the Alexandria database"}, "values": {"magnetic_order": "antiferromagnetic", "kind_of_order_is_decided_in_this_method": false, "net_moment_μB_per_formula_unit": 0.0, "site_moments_μB": {"Tc": [1.18, -1.18], "F1": [0.06, -0.06]}, "list_of_orders": [{"order": "the ground state's order (spins opposed in all of the Tc–Tc pairs at 6.02 Å and none at 6.08 Å)", "energy_meV_per_magnetic_atom": -0.8}, {"order": "spins opposed in half of the Tc–Tc pairs at 6.02 Å and all at 6.08 Å", "energy_meV_per_magnetic_atom": -0.4}, {"order": "spins opposed in half of the Tc–Tc pairs at 6.02 Å and half at 6.08 Å", "energy_meV_per_magnetic_atom": -0.4}, {"order": "parallel spins", "energy_meV_per_magnetic_atom": 0}]}, "ground_state": {"method": "r²SCAN", "program": "dft", "energy_above_hull_meV_per_atom": 49}, "notes_on_the_results": {"notes": ["By their coarse meshes of k-points, the list's energies can be several meV off.", "The lowest orders that were compared lie within 1 meV per magnetic atom of each other, so in this method the crystal would order only below about 10 K, if at all, unless other pairs of spins couple more strongly.", "The magnetic order is undecided, since the lowest states are too close to rank with confidence. One of them has a net moment of 2.0 μB per formula unit, and the values are for another. Spins are opposed in all of the Tc–Tc pairs at 6.02 Å and in none at 6.08 Å. The spins form alternating (001) layers, 4.2 Å apart. With its spins parallel, the net moment is 2.00 μB per formula unit, which counts the spin outside the spheres too.", "This is the lowest state found from five collinear starts. The list's distances and energies, per Tc, are from rougher runs with fewer k-points, on the structure relaxed from parallel spins. With the full k-points, and relaxed only where that promised a gain, this state lies 0.8 meV per Tc below parallel spins. Relaxing this order promised next to no gain, so its structure is the one to which the parallel start relaxed. The gap depends on the order: in r²SCAN and on the same k-points, another state, with a net moment of 2.0 μB per formula unit, has a gap that is 0.08 eV narrower. The list leaves out the state without moments, which lies at +1280.", "Without a U, the gap in r²SCAN of a compound with moments on an open d shell can be several times too narrow."]}}